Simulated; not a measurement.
{"formula": "Cu2In2SiS6", "space_group": "Cc", "property": "lattice thermal conductivity", "of": {"temperature_K": 300}, "method": {"name": "the phonons' Boltzmann equation with three-phonon, four-phonon and isotope scattering, and wave-like tunnelling between branches, on forces from r²SCAN", "program": "The DFT code, phono3py 4.13 and FourPhonon 1.3, with our own scripts for the force constants", "known_error": "In our test of r²SCAN near 300 K on 7 crystals with such strongly damped phonons, it was typically a factor of 1.4 from the measured value, and mostly too low."}, "notes": ["The crystal is taken as perfectly ordered, and any mixing of its elements on one kind of site, as in a solid solution, would usually lower the conductivity, and greatly if their masses differ widely.", "The conductivity is a mean over directions, for the perfect lattice as it is at 0 K, whether or not that survives to this temperature.", "The force constants were fitted to the forces in 142 randomly displaced supercells, with Born charges found by perturbation theory with r²SCAN.", "The strongest bonds set the cubic forces' share, which says little of a loosely held atom.", "The carriers' medians are weighted by the heat that each mode carries, and that of the free path needn't be the product of the other two. These medians follow whichever modes still carry the heat, so more scattering can raise them.", "Branches are counted from the lowest at each wavevector.", "The phonons' mesh has 350 wavevectors, and a listed mode's share of the heat is that of all its equivalent wavevectors together. The modes nearest Γ also stand for the longer waves that the mesh misses, so their shares, and those of the lowest frequencies, depend on the mesh.", "Tunnelling between branches is in the conductivity, and is left out of the shares of the heat and of the medians.", "An element's sites are numbered in the order in which the structure lists them.", "Wavevectors q are in the reciprocal axes of the conventional cell.", "The remaining notes are on the crystal's structure and ground state.", "r²SCAN puts Cu's and Ag's filled d levels too high, so such a compound's gap is typically 0.6 to 1.1 eV too narrow, and can close."], "caution": "Some of these results are doubtful; see the notes after them.", "values": {"conductivity_W_per_m_K": 1.2, "conductivity_by_axis_W_per_m_K": {"a": 1.2, "b": 1.1, "c": 1.2}, "isotopically_pure_conductivity_W_per_m_K": 1.2, "conductivity_in_100_nm_grains_W_per_m_K": 0.78, "conductivity_by_axis_within_one_100_nm_grain_W_per_m_K": {"a": 0.81, "b": 0.75, "c": 0.78}, "frequency_below_which_heat_is_carried_in_100_nm_grains_cm-1": {"50%": 32, "90%": 72}, "percent_of_heat_by_the_lowest_three_branches_in_100_nm_grains": 84, "lattice_thermal_diffusivity_mm2_per_s": 0.65, "isochoric_heat_capacity_MJ_per_m3_K": 1.78, "heat_carriers": {"median_free_path_nm": 52, "median_speed_km_per_s": 2.2, "median_lifetime_ps": 20, "percent_of_heat_capacity_that_carries_half_the_heat": 0.23}, "frequency_below_which_heat_is_carried_cm-1": {"50%": 27, "90%": 49}, "percent_of_heat_by_frequency_cm-1": {"0 to 20": 26, "20 to 40": 55, "40 to 60": 13, "60 to 80": 1, "80 to 100": 1, "100 to 120": 0, "over 120": 5}, "percent_of_heat_by_branch": {"1": 34, "2": 33, "3": 23, "4": 1, "5": 2, "6": 0, "7 to 66": 7}, "modes_that_carry_the_most_heat": [{"branch": 2, "at": "q = (0, 0, 1/5)", "equivalent_wavevectors": 2, "frequency_cm-1": 15, "speed_km_per_s": 2.6, "lifetime_ps": 84, "percent_of_heat": 5.0}, {"branch": 1, "at": "q = (1/5, 0, 0)", "equivalent_wavevectors": 2, "frequency_cm-1": 13, "speed_km_per_s": 2.2, "lifetime_ps": 110, "percent_of_heat": 4.6}, {"branch": 3, "at": "q = (0, 0, 1/5)", "equivalent_wavevectors": 2, "frequency_cm-1": 27, "speed_km_per_s": 4.3, "lifetime_ps": 27, "percent_of_heat": 4.4}, {"branch": 1, "at": "q = (0, 0, 1/5)", "equivalent_wavevectors": 2, "frequency_cm-1": 14, "speed_km_per_s": 2.3, "lifetime_ps": 79, "percent_of_heat": 3.7}, {"branch": 3, "at": "q = (0, 1/7, 0)", "equivalent_wavevectors": 2, "frequency_cm-1": 30, "speed_km_per_s": 3.9, "lifetime_ps": 20, "percent_of_heat": 3.4}, {"branch": 1, "at": "q = (0, 1/7, 0)", "equivalent_wavevectors": 2, "frequency_cm-1": 16, "speed_km_per_s": 2.2, "lifetime_ps": 59, "percent_of_heat": 3.3}, {"branch": 2, "at": "q = (0, 1/7, 1/5)", "equivalent_wavevectors": 4, "frequency_cm-1": 24, "speed_km_per_s": 2.5, "lifetime_ps": 28, "percent_of_heat": 3.0}, {"branch": 3, "at": "q = (0, 1/7, 1/5)", "equivalent_wavevectors": 4, "frequency_cm-1": 37, "speed_km_per_s": 3.4, "lifetime_ps": 14, "percent_of_heat": 2.9}], "heat_capacity_weighted_anharmonic_linewidth_percent_of_frequency": 7.1, "cubic_forces_at_classical_thermal_displacements_percent_of_harmonic": 19, "four_phonon_percent_of_heat_carrying_phonons_scattering": 14, "tunnelling_percent_of_conductivity": 17}, "structure": {"cell": {"a": 11.919, "b": 6.812, "c": 12.011, "beta": 110.34}, "sites": [["Cu", "4a", 0, 0.1156, 0], ["Cu", "4a", 0.2008, 0.2714, 0.6548], ["In", "4a", 0.0167, 0.3814, 0.3053], ["In", "4a", 0.3416, 0.0711, 0.9984], ["Si", "4a", 0.267, 0.2407, 0.2401], ["S", "4a", 0.0196, 0.2276, 0.4967], ["S", "4a", 0.1906, 0.2607, 0.0536], ["S", "4a", 0.1947, 0.0119, 0.7912], ["S", "4a", 0.2143, 0.5, 0.3048], ["S", "4a", 0.3824, 0.2496, 0.6087], ["S", "4a", 0.4546, 0.242, 0.3069]], "relaxed_in": "r²SCAN", "starting_structure": "a calculated one from the Materials Project"}, "ground_state": {"method": "r²SCAN", "program": "dft", "energy_above_hull_meV_per_atom": 47, "magnetic_order": "none"}, "notes_on_the_results": {"notes": ["The conductivity would be 14% higher without four-phonon scattering, and unchanged in the relaxation-time approximation.", "Our own correction for the longest sound waves, which phono3py's mesh samples poorly, gives 19% of the conductivity.", "The grains' walls are taken to scatter every phonon. The conductivity in grains includes 0.20 W/(m K) of tunnelling, which was calculated again with the walls' scattering added to the modes' widths. The values by axis within one grain include tunnelling.", "Tunnelling isn't calculated again for the mean values without four-phonon scattering and with one isotope of each element, but is held at 0.20 W/(m K).", "By the fitted force constants, the lowest optical mode at Γ is 49 cm⁻¹, with 44% of its kinetic energy on In (29% on In2 and 15% on In1), 34% on Cu (18% on Cu1 and 16% on Cu2) and 22% on S; and the lowest mode of the waves that double the cell, at q = (0, 0, 1/2), is 32 cm⁻¹, with 42% of its kinetic energy on In (23% on In1 and 20% on In2), 29% on S and 25% on Cu (14% on Cu1 and 11% on Cu2). Under 40 cm⁻¹ the fit can be off by tens of cm⁻¹, and can hide a weak instability. A mode can be low because its atoms are heavy, so these shares needn't show which atom is held most loosely.", "At 300 K its phonons are strongly damped. Heat then also shifts their frequencies, which is left out, and can change the value by a third or more.", "A separate calculation of its harmonic spectrum, by frozen waves, found no imaginary mode at its own wavevectors."]}, "run_times": {"this_property": ["Drawing of randomly displaced supercells: 3 s on 4 vCPUs (AMD EPYC).", "r²SCAN single point, 146 runs: from 13 s (66 atoms, 6 k-points) to 45 s (110 atoms, 2×2×2 k-mesh) on 16 vCPUs, summing to 60 min.", "r²SCAN DFPT permittivity and Born charges with their ground state (22 atoms, 98 k-points, further k-points of its own for the field's response): 4.5 min on 16 vCPUs (AMD EPYC).", "phono3py and FourPhonon, phonon Boltzmann transport with three-phonon scattering and randomly sampled four-phonon processes, after a fit of force constants to given forces (22 atoms, 350 three-phonon q-points): 16 min on 16 vCPUs (AMD EPYC).", "Together these used 21 vCPU-hours."]}}